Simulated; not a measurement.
{"film": "amorphous In–Ga–Zn oxide (In:Ga:Zn = 3:1:1)", "defect": "one added H", "series": "Added H atoms in amorphous In–Ga–Zn oxide (In:Ga:Zn = 3:1:1), from site to site", "method": "Plane-wave PAW DFT in our DFT code, at the one k-point (¼, ¼, ¼) and at the film's own fixed lattice. r²SCAN found the structures, with the middle of a smooth cutoff at 330 eV in the searches and then at 540 eV. HSE06, DD-PBE0 and HISS are single points at those structures, at 510 eV. DD-PBE0 has 1/ε∞ = 0.26 of exact exchange, by the film's calculated ε∞, and HISS is a double range-separated hybrid. An even number of electrons was relaxed without spin, and then tested for a lower magnetic state in r²SCAN, but in the hybrids only at saddles with a narrow gap. \"HSE06, relaxed\" is no single point, but has each structure converged again in HSE06. At each charge DFT relaxed starting structures about the site, and for a full shell that stayed there a learned potential proposed more. The lowest form at the site was taken, which needn't be the lowest in the cell. Where hops were searched, it then settled, step by step, into any lower minimum that it reaches with its electrons kept, either over less than 0.2 eV or, if that minimum is no hop away, by a way no higher than its lowest hop. Values are for the settled form unless they say otherwise. H was searched throughout one sphere, of radius 3.5 Å about an O, so its forms lie at different places. At +1 it's a hydroxyl. At −1 it was searched as H⁻ on metal, and separately as a hydroxyl beside two electrons that metals trap within 4.2 Å of the H, and a level takes the lower of those in each method unless it says otherwise. That second search mostly began by drawing two metals together as the O between them made way. It had no learned potential, hops or settling, so how fast its form arises is unknown, and charge 0 wasn't started from it. A formation energy has the Fermi level at the conduction edge, counts O from ½O₂ and H from ½H₂ at rest, and has Kumagai and Oba's correction for a charge's images. A level (q/q′) is the Fermi level at which those charges tie. Levels are counted from the same method's conduction edge in the perfect cell, with its atoms at rest, so a negative one is in the gap and a positive one in the band. That edge is at Γ, from a 2×2×2 mesh. Electrons that spread over more than a quarter of the atoms are the band's, and give no value. Atoms' shares and charges, lengths and harmonic wavenumbers are r²SCAN's. A free energy adds the ideal gas and three modes for each atom that comes or goes, and no other change in the film's vibrations or edges. To see whether the glass itself had relaxed, each full shell's form was undone, with any missing O put back in the best of up to 25 holes. A form one hop away wasn't, and may include such a gain. It's the end of one of the lowest few hops, and others may end lower. In, Ga and Zn count as bonded to O within 2.65, 2.35 and 2.5 Å, and to H within 2.45, 2.2 and 2.25. A bond to O is broken or made if it passes that by 0.15 Å on both sides. Coordinates are in Å from the O, the vacant site, the H or the middle of two H.", "film's_making": "The film is modelled by 8 cubic, periodic and stoichiometric cells of 168 atoms, with no surface and no hydrogen of their own. A learned potential cooled each from a melt, at 10 K/ps from 1,900 to 700 K, at no pressure. r²SCAN relaxed the cells to zero pressure, though a cube keeps a shear stress of about 1 GPa, and aged them: it put a vacancy (neutral, and +2) or a proton at each O, or a hydride beside each metal atom, relaxed, undid that and relaxed again, and kept any form that was over 0.04 eV lower with no O–O or metal–metal bond. A wider search can still find lower ones. A sputtered or ALD film isn't made so, and its structure may differ.", "known_errors": "At 34 sites r²SCAN's search was repeated with twice the effort and another seed. Of their 60 forms, 49 kept their energy within 0.05 eV. Seven came out lower, by up to 0.4 eV (about 30% of r²SCAN's gap), and four higher, by up to 0.75. Forms in five compositions were relaxed again in cells eight times as large, in r²SCAN at the lower cutoff and with no new search. Some bare vacancies then gave their electrons to the band, and fell by 0.4 to 1.5 eV (30% of r²SCAN's gap or more), so the small cell can hold forms that a film wouldn't. They were all three neutral ones whose filled level lay within 0.3 eV of the conduction edge, three of 13 from there to 0.7, and seven of nine at +1 within 0.6, but none of 13 deeper forms. With electrons kept at the defect, 39 levels moved by 0.05 eV (root mean square; 4% of that gap), and 81 formation energies by 0.06, but 20 others, in which more than five atoms move over 0.5 Å, by 0.18 (15%). At the same structures, 16 r²SCAN levels differed in VASP by 0.04 eV, and 40 formation energies by 0.07 (root mean squares; 3 and 5% of the gap). From each method's conduction edge, 29 levels lay on average 0.57 eV higher in r²SCAN than in the RPA with G₀W₀'s edge, and 0.40 higher in HSE06 (19 and 14% of G₀W₀'s gap). DD-PBE0's and HISS's differed from the RPA's by 2 and 5% of it (root mean squares), though their gaps are 17% wider. Those tests were made before the hydroxyl was searched at −1. With about twice the starts its energy stayed within 0.05 eV at 17 of 24 sites, fell at six, by up to 0.3 eV (about 25% of r²SCAN's gap), and rose at one, by 0.4. A site then also starts from the whole cell's other minima, which lowered about one in eight, by a median of 0.3 eV and up to 1.2. Others may be missed by as much. In cells eight times as large, 20 forms with two electrons trapped beside one H were relaxed again too. Five of the nine whose filled level lay over r²SCAN's conduction edge or within 0.3 eV of it gave them to the band, but none of 11 deeper ones. With their electrons kept, their levels moved by 0.05 eV (root mean square; 3% of r²SCAN's gap). With the hydroxyl, 13 r²SCAN levels differed in VASP by 0.02 eV (2% of the gap), and 11 lay on average 0.57 eV over the RPA's, HSE06's 0.36 over, DD-PBE0's 0.04 under and HISS's 0.06 over (19, 12, 1 and 2% of G₀W₀'s gap). The correction for images puts its whole charge at the H, which by a model of two point charges lowers its level by about 0.02 eV.", "lab_check": "We found no measured thermodynamic level or formation energy of this defect in an amorphous film, so those and their trends with composition are unchecked. r²SCAN and HSE06 make H a shallow donor in crystalline ZnO, In₂O₃ and β-Ga₂O₃, as H or muonium is observed to be, while DD-PBE0 and HISS put its (+1/−1) level 0.3 eV under β-Ga₂O₃'s conduction edge. In dense amorphous InGaZnO₄ each method makes the lowest H⁺ stabler than the lowest H⁻ up to the conduction edge, in all eight cells, and in HSE06 no neutral atom was stable at any of 58 sites, as measured carriers and muons imply. A hydroxyl beside two trapped electrons, which was searched after that check, is stabler than the cell's lowest H⁺ at the edge in one of them in DD-PBE0 and HISS, and in none in r²SCAN or HSE06. With no bar set, H⁻'s filled level there (at the 50 or so sites where it stood out from the valence band) was on average 27% shallower in HSE06 than a measured state that grows with H but may be OH's, and 3 to 6% deeper in HISS and DD-PBE0. Five of hydrogen's harmonic wavenumbers in crystalline ZnO and In₂O₃ were 5.3% from measured ones in r²SCAN (root mean square, with the stretches' anharmonicity taken out), which just misses our bar of 5%. HSE06's gap of amorphous InGaZnO₄ is 21% under measured ones, and DD-PBE0's and HISS's are 8 to 9% over.", "cell": {"atoms": "In42 Ga14 Zn14 O98", "side_Å": 13.0, "film's_density_g/cm³": 6.27}, "site": "cell 3, site 154, an O that was chosen at random, apart from its cell's others", "cell's_gap_eV": {"r²SCAN": 1.14, "HSE06": 2.22, "DD-PBE0": 3.01, "HISS": 3.12, "HSE06, relaxed": 2.33}, "calculated_static_permittivity_in_the_correction": 13.9, "charges": [{"charge": "+1", "starting_structures": "60, of which 6 went to another place or bonding", "hydrogen_is": "a hydroxyl", "hydrogen": [{"nearest_O_Å": 0.972, "next_O_Å": 2.93, "between_those_O_Å": 3.11, "nearest_O's_metals": "In at 2.27 Å (6 O), In at 2.28 Å (6 O), In at 2.62 Å (6 O)", "Bader_charge_e": 0.58}], "from_the_chosen_site_Å": 3.35, "film's_change": {"furthest_move": "Zn by 0.55 Å", "move_over_0.5_Å": "1 Zn", "bonds_broken": "1 Zn–O", "bonds_made": "3 In–O and 1 Zn–O"}, "atoms_within_3.5_Å_xyz": "H 0.00 0.00 0.00; O -0.80 0.54 0.09; In -1.59 0.36 -2.02; In 0.14 2.37 1.08; O 1.15 1.19 2.42; O 0.28 0.96 -2.77; O 1.33 -1.81 -1.91; O 1.80 2.41 -0.38; In -2.61 -0.99 1.21; Ga 0.33 -0.22 3.21; O 1.13 -1.71 2.53; O -3.01 -0.95 -0.84; O -1.58 -2.91 0.76; O -1.45 -0.67 3.04", "H's_wavenumbers_cm⁻¹": [3678, 917, 656], "formation_energy_eV": {"r²SCAN": -1.13, "HSE06": -0.94, "DD-PBE0": -0.6, "HISS": -0.56, "HSE06, relaxed": -0.88}, "of_which_the_images'_correction_in_r²SCAN_eV": 0.1, "to_add_for_a_free_energy_eV": {"for its H, against 0.05 bar of H₂": {"100 °C": 0.44}}}, {"charge": "0", "searched_without": "any start from the hydroxyl beside trapped electrons, which with one electron may be a form too, and the lowest", "starting_structures": "2, of which 2 gave electrons to the conduction band", "no_form": "r²SCAN found none here, and the hybrids weren't tried."}, {"charge": "−1", "searched_as": "H⁻ on metal", "starting_structures": "45, of which 5 went to another place or bonding and 15 gave electrons to the conduction band", "hydrogen_is": "H on metal", "hydrogen": [{"nearest_O_Å": 2.38, "its_metals": "In at 1.89 Å (5 O), In at 1.99 Å (4 O)", "Bader_charge_e": -0.43}], "from_the_chosen_site_Å": 2.77, "film's_change": {"furthest_move": "O by 0.97 Å", "move_over_0.5_Å": "2 O", "bonds_broken": "1 In–O and 1 Zn–O", "bonds_made": "1 Zn–O"}, "atoms_within_3.5_Å_xyz": "H 0.00 0.00 0.00; In -1.45 -0.45 -1.12; In 0.62 -1.67 0.88; O -0.76 -0.53 2.19; O 0.29 -2.06 -1.36; In -1.53 1.49 1.63; O -2.34 1.33 -0.31; O 2.19 0.45 -1.58; O -0.44 0.61 -2.67; Zn 1.08 -0.75 -2.58; O -0.32 2.98 0.59; O 2.58 -1.30 1.15; In -0.83 2.77 -1.44; O -2.71 -1.92 -0.38; Zn 3.38 -0.19 -0.26", "H's_wavenumbers_cm⁻¹": [1293, 1005, 810], "highest_filled_Kohn–Sham_level_with_over_8%_on_H,_where_near_or_over_the_valence_edge_eV": {"r²SCAN": -0.86, "HSE06": -1.76, "DD-PBE0": -2.53, "HISS": -2.55, "HSE06, relaxed": -1.85}, "formation_energy_eV": {"r²SCAN": 1.62, "HSE06": 1.49, "DD-PBE0": 1.14, "HISS": 1.16, "HSE06, relaxed": 1.43}, "of_which_the_images'_correction_in_r²SCAN_eV": 0.11, "to_add_for_a_free_energy_eV": {"for its H, against 0.05 bar of H₂": {"100 °C": 0.31}}}, {"charge": "−1", "searched_as": "a hydroxyl beside two trapped electrons", "starting_structures": "97, of which 59 gave electrons to the conduction band, 12 went to another place or bonding and 7 trapped their charge elsewhere in the film", "hydrogen_is": "a hydroxyl", "hydrogen": [{"nearest_O_Å": 0.97, "next_O_Å": 2.98, "between_those_O_Å": 3.02, "nearest_O's_metals": "In at 2.20 Å (6 O), In at 2.24 Å (6 O)", "Bader_charge_e": 0.57}], "trapped_electrons": {"of_the_highest_filled_level": "Ga with 3 O has 22% (and gains 0.66 e), Zn with 3 O has 20% (and gains 0.44 e)", "closest_of_those_metals": "Ga–Zn at 2.33 Å, against 2.90 in the perfect film"}, "from_the_chosen_site_Å": 3.31, "film's_change": {"furthest_move": "O by 1.73 Å", "move_over_0.5_Å": "2 O, 1 Zn and 1 In", "bonds_broken": "1 In–O, 1 Ga–O and 3 Zn–O", "bonds_made": "3 In–O and 2 Zn–O"}, "atoms_within_3.5_Å_xyz": "H 0.00 0.00 0.00; O -0.73 0.64 0.03; In -1.58 0.43 -1.99; In 0.23 2.39 1.03; O 0.30 1.02 -2.78; O 1.35 1.33 2.37; O 1.41 -1.83 -1.97; O -1.38 -2.68 0.40; O 1.88 2.48 -0.44; In -2.68 -1.23 1.26; O 1.09 -1.45 2.70; O -3.06 -0.87 -0.85; Ga 0.28 0.12 3.31", "H's_wavenumbers_cm⁻¹": [3700, 939, 528], "trapped_electrons'_Kohn–Sham_level_eV": {"r²SCAN": -0.32, "HSE06": -0.89, "DD-PBE0": -1.63, "HISS": -1.45, "HSE06, relaxed": -0.95}, "formation_energy_eV": {"r²SCAN": 0.87, "HSE06": 0.86, "DD-PBE0": 0.53, "HISS": 0.7, "HSE06, relaxed": 0.82}, "of_which_the_images'_correction_in_r²SCAN_eV": 0.09, "relaxed_at_+1,_in_r²SCAN_at_the_lower_cutoff": {"over_the_form_given_at_+1_eV": 0.04, "film's_furthest_atom_from_its_first_place_Å": 0.35}}], "level_(+1/−1)_from_the_conduction_edge_eV": {"r²SCAN": 1.0, "HSE06": 0.9, "DD-PBE0": 0.57, "HISS": 0.63, "HSE06, relaxed": 0.85}, "that_level_with_each_form_at_−1_eV": {"searched as H⁻ on metal": {"r²SCAN": 1.38, "HSE06": 1.21, "DD-PBE0": 0.87, "HISS": 0.86, "HSE06, relaxed": 1.16}, "searched as a hydroxyl beside two trapped electrons": {"r²SCAN": 1.0, "HSE06": 0.9, "DD-PBE0": 0.57, "HISS": 0.63, "HSE06, relaxed": 0.85}}, "stable_charge_at_the_conduction_edge,_before_any_hop": {"r²SCAN": "+1", "HSE06": "+1", "DD-PBE0": "+1", "HISS": "+1", "HSE06, relaxed": "+1"}, "those_methods_agree_on_it": true, "notes": ["In the first form at −1, the film doesn't go back once the defect is undone, but in r²SCAN stays 0.22 eV over where it began."], "note_on_the_runs": "A run of rough relaxations has up to four, with the time of all and the steps of the longest.", "run_times": ["rough r²SCAN relaxations of a search, in our DFT code, 34 runs (168 to 169 atoms): 76 to 540 s each on 8 vCPUs (AMD EPYC, Intel Xeon).", "relaxations with a learned potential, and not DFT, 2 runs (169 atoms): 4 to 6 s each on one shared H100.", "r²SCAN relaxation and single point, in our DFT code, 6 runs (168 to 169 atoms): 217 to 391 s each on 8 vCPUs (AMD EPYC, Intel Xeon).", "single points in HSE06, DD-PBE0, HISS, with the search for lower states, in our DFT code, 3 runs (168 to 169 atoms): 37 to 48 s each on one H200.", "HSE06 relaxation and single point, in our DFT code, 3 runs (168 to 169 atoms): 21 to 31 s each on one H200.", "r²SCAN force constants by finite differences, in our DFT code, 3 runs (169 atoms): 253 to 1,068 s each on 8 vCPUs (AMD EPYC, Intel Xeon).", "the molecule H₂ in each method, in our DFT code (2 atoms): 46 s on one H200.", "rough r²SCAN relaxations of a search, in our DFT code, 27 runs (168 to 169 atoms): 122 to 2,258 s each on 4 vCPUs (AMD EPYC, Intel Xeon).", "single points in HSE06, DD-PBE0, HISS, with the search for lower states, in our DFT code (169 atoms): 61 s on one H100.", "HSE06 relaxation and single point, in our DFT code (169 atoms): 30 s on one H100.", "single points in r²SCAN, HSE06, DD-PBE0, HISS, with the search for lower states, in our DFT code (168 atoms): 135 s on one H200.", "single points in HSE06, with the search for lower states, in our DFT code (168 atoms): 39 s on one H200."]}